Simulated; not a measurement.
{"formula": "HfMn4Sn", "space_group": "F-43m", "property": "electric field gradients and quadrupole couplings", "method": {"name": "r²SCAN", "program": "dft", "known_error": "In our tests on 74 crystals, none a known magnet or with a U, 83 quadrupole couplings lay typically 10% from the measured ones, but small ones can be far off, and in four salts with nearly degenerate d orbitals Fe's Mössbauer splittings were mostly 1.6 to 3 times too large."}, "notes": ["The gradients are for atoms at rest. Vzz is the tensor's principal value of largest size. A coupling is the size of eQVzz/h, for the isotope's tabulated quadrupole moment Q (Stone, IAEA, INDC(NDS)-0833, 2021).", "Spin–orbit coupling is left out, which can move the gradients at and beside Hf and Sn. In our tests it moved some heavy elements' by next to nothing, and Bi's in Bi₂Se₃ by over half.", "The gradients are those of the magnetic state, whose order, uneven filling of the orbitals or slight distortion can give a site a gradient or an asymmetry that the structure's symmetry forbids. Where it makes a site's atoms differ, the largest is given. An NQR line leaves out the hyperfine field of that order, which would split it.", "The remaining notes are on the crystal's structure and ground state.", "r²SCAN can give a metal moments that are too large, or that the real one lacks, and can choose the wrong order.", "r²SCAN's large moments on Mn made several metals' volumes over 5% too large in our tests."], "caution": "Some of these results are doubtful; see the notes after them.", "structure": {"cell": {"a": 7.239}, "sites": [["Hf", "4a", 0, 0, 0], ["Mn", "16e", 0.6246, 0.6246, 0.6246], ["Sn", "4c", 0.25, 0.25, 0.25]], "relaxed_in": "r²SCAN", "starting_structure": "a calculated one from the Alexandria database"}, "values": {"sites": {"Hf": {"Vzz_1e21_V_per_m2": -6.58, "asymmetry": 0.0, "isotope": "177Hf", "quadrupole_coupling_size_MHz": 536, "highest_NQR_line_MHz": 115}, "Mn": {"Vzz_1e21_V_per_m2": -5.55, "asymmetry": 0.5, "Vzz_axis": "at 39° to its shortest bond (to Mn)", "isotope": "55Mn", "quadrupole_coupling_size_MHz": 44.3, "highest_NQR_line_MHz": 12.7}, "Sn": {"Vzz_1e21_V_per_m2": -2.32, "asymmetry": 0.0}}}, "ground_state": {"method": "r²SCAN", "program": "dft", "energy_above_hull_meV_per_atom": 61, "magnetic_order": "antiferromagnetic"}, "notes_on_the_results": {"notes": ["By Löwdin's projections, Mn's d orbitals hold 5.77 electrons, and dxy + dx²−y² − (dxz + dyz)/2 − dz² is −0.08, with z along the axis of Vzz. These counts move charge from anions to cations, so they compare only between sites with like neighbours, and to about 0.03 electron. A positive imbalance makes Vzz more positive, but uneven p orbitals, which aren't counted, often outweigh it.", "At Hf and Sn, a coarser mesh of k-points may change the gradient by up to a quarter, or by 0.04 × 10²¹ V/m² where it is small.", "The remaining notes are on the crystal's structure and ground state.", "In its magnetic order, a distortion strains the crystal by up to 1.1% and shifts atoms by up to 0.03 Å, which is averaged out in the structure that is given."]}, "run_times": {"this_property": ["r²SCAN single point with electric field gradients, 2 runs (12 atoms, spin-polarised): 35 s (490 k-points) and 66 s (972 k-points) on 16 vCPUs (AMD EPYC).", "r²SCAN single point (12 atoms, 490 k-points, spin-polarised): 41 s on 16 vCPUs (AMD EPYC).", "Together these used 38 vCPU-minutes."]}}